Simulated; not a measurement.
{"formula": "C22H36N2O8S2", "space_group": "P-1", "property": "electric field gradients and quadrupole couplings", "method": {"name": "r²SCAN+rVV10", "program": "dft", "known_error": "In our tests on 74 crystals, 83 quadrupole couplings of various elements lay typically 10% from the measured ones, and within 25% four times in five, though small ones can be far off."}, "notes": ["The gradients are for atoms at rest. Vzz is the tensor's principal value of largest size. A coupling is the size of eQVzz/h, for the isotope's tabulated quadrupole moment Q (Stone, IAEA, INDC(NDS)-0833, 2021). A site's number counts its element's sites in the structure's order.", "Our tests had no ²H, and no ¹⁴N in a molecule. Where water or a CH₃, NH₃ or NH₄ group turns, a measured coupling is an average, and can be far smaller.", "The remaining notes are on the crystal's structure and ground state.", "In a crystal of molecules, the gap in r²SCAN+rVV10 was typically 35 to 45% narrower than by G₀W₀ in our tests."], "caution": "Some of these results are doubtful; see the notes after them.", "structure": {"cell": {"a": 5.644, "b": 8.365, "c": 13.565, "alpha": 93.09, "beta": 97.56, "gamma": 106.95}, "sites": [["C", "2i", 0.0257, 0.1677, 0.1037], ["C", "2i", -0.0089, 0.1882, 0.5858], ["C", "2i", 0.0772, 0.0386, 0.0485], ["C", "2i", 0.1437, 0.707, 0.3629], ["C", "2i", 0.1725, 0.2426, 0.1939], ["C", "2i", 0.1635, 0.1268, 0.6595], ["C", "2i", 0.2816, 0.9858, 0.0882], ["C", "2i", 0.2852, 0.4803, 0.9305], ["C", "2i", 0.3744, 0.1887, 0.231], ["C", "2i", 0.4287, 0.0597, 0.1783], ["C", "2i", 0.4612, 0.3758, 0.9216], ["H", "2i", -0.0099, 0.4026, 0.6818], ["H", "2i", 0.0287, 0.3144, 0.4561], ["H", "2i", 0.1283, 0.3405, 0.2363], ["H", "2i", 0.1473, 0.9172, 0.4602], ["H", "2i", 0.0535, 0.0483, 0.7092], ["H", "2i", 0.131, 0.788, 0.9231], ["H", "2i", 0.1323, 0.4145, 0.97], ["H", "2i", 0.259, 0.7837, 0.314], ["H", "2i", 0.2525, 0.2263, 0.4846], ["H", "2i", 0.2668, 0.6632, 0.4165], ["H", "2i", 0.206, 0.5032, 0.8565], ["H", "2i", 0.2656, 0.4006, 0.5527], ["H", "2i", 0.2622, 0.0526, 0.6221], ["H", "2i", 0.3033, 0.2339, 0.7043], ["H", "2i", 0.3289, 0.8866, 0.0482], ["H", "2i", 0.3559, 0.2487, 0.8885], ["H", "2i", 0.3986, 0.5662, 0.1254], ["H", "2i", 0.4126, 0.981, 0.7926], ["O", "2i", 0.1876, 0.7033, 0.658], ["O", "2i", 0.4164, 0.6409, 0.9825], ["O", "2i", 0.4565, 0.1476, 0.4187], ["O", "2i", 0.4944, 0.4307, 0.3734], ["N", "2i", 0.1433, 0.2898, 0.5157], ["S", "2i", 0.4516, 0.727, 0.6502]], "relaxed_in": "r²SCAN+rVV10", "starting_structure": "a measured one from the Crystallography Open Database"}, "values": {"sites": {"C1": {"Vzz_1e21_V_per_m2": 2.96, "asymmetry": 0.08}, "C2": {"Vzz_1e21_V_per_m2": 3.77, "asymmetry": 0.23}, "C3": {"Vzz_1e21_V_per_m2": 2.85, "asymmetry": 0.36}, "C4": {"Vzz_1e21_V_per_m2": 0.79, "asymmetry": 0.14}, "C5": {"Vzz_1e21_V_per_m2": 3.24, "asymmetry": 0.19}, "C6": {"Vzz_1e21_V_per_m2": 0.71, "asymmetry": 0.29}, "C7": {"Vzz_1e21_V_per_m2": 2.93, "asymmetry": 0.08}, "C8": {"Vzz_1e21_V_per_m2": 3.63, "asymmetry": 0.16}, "C9": {"Vzz_1e21_V_per_m2": -2.15, "asymmetry": 0.48}, "C10": {"Vzz_1e21_V_per_m2": 2.96, "asymmetry": 0.13}, "C11": {"Vzz_1e21_V_per_m2": 3.61, "asymmetry": 0.15}, "H1": {"Vzz_1e21_V_per_m2": 2.76, "asymmetry": 0.04, "isotope": "2H", "quadrupole_coupling_size_MHz": 0.19, "highest_NQR_line_MHz": 0.145}, "H2": {"Vzz_1e21_V_per_m2": 2.65, "asymmetry": 0.03, "isotope": "2H", "quadrupole_coupling_size_MHz": 0.183, "highest_NQR_line_MHz": 0.139}, "H3": {"Vzz_1e21_V_per_m2": 2.85, "asymmetry": 0.06, "isotope": "2H", "quadrupole_coupling_size_MHz": 0.197, "highest_NQR_line_MHz": 0.151}, "H4": {"Vzz_1e21_V_per_m2": 2.67, "asymmetry": 0.05, "isotope": "2H", "quadrupole_coupling_size_MHz": 0.185, "highest_NQR_line_MHz": 0.141}, "H5": {"Vzz_1e21_V_per_m2": 2.78, "asymmetry": 0.03, "isotope": "2H", "quadrupole_coupling_size_MHz": 0.192, "highest_NQR_line_MHz": 0.145}, "H6": {"Vzz_1e21_V_per_m2": 2.78, "asymmetry": 0.08, "isotope": "2H", "quadrupole_coupling_size_MHz": 0.192, "highest_NQR_line_MHz": 0.148}, "H7": {"Vzz_1e21_V_per_m2": 2.59, "asymmetry": 0.07, "isotope": "2H", "quadrupole_coupling_size_MHz": 0.179, "highest_NQR_line_MHz": 0.137}, "H8": {"Vzz_1e21_V_per_m2": 2.82, "asymmetry": 0.03, "isotope": "2H", "quadrupole_coupling_size_MHz": 0.195, "highest_NQR_line_MHz": 0.148}, "H9": {"Vzz_1e21_V_per_m2": 2.55, "asymmetry": 0.04, "isotope": "2H", "quadrupole_coupling_size_MHz": 0.176, "highest_NQR_line_MHz": 0.134}, "H10": {"Vzz_1e21_V_per_m2": 2.81, "asymmetry": 0.03, "isotope": "2H", "quadrupole_coupling_size_MHz": 0.194, "highest_NQR_line_MHz": 0.147}, "H11": {"Vzz_1e21_V_per_m2": 2.7, "asymmetry": 0.07, "isotope": "2H", "quadrupole_coupling_size_MHz": 0.187, "highest_NQR_line_MHz": 0.143}, "H12": {"Vzz_1e21_V_per_m2": 2.58, "asymmetry": 0.02, "isotope": "2H", "quadrupole_coupling_size_MHz": 0.178, "highest_NQR_line_MHz": 0.134}, "H13": {"Vzz_1e21_V_per_m2": 2.71, "asymmetry": 0.05, "isotope": "2H", "quadrupole_coupling_size_MHz": 0.187, "highest_NQR_line_MHz": 0.142}, "H14": {"Vzz_1e21_V_per_m2": 2.76, "asymmetry": 0.03, "isotope": "2H", "quadrupole_coupling_size_MHz": 0.19, "highest_NQR_line_MHz": 0.144}, "H15": {"Vzz_1e21_V_per_m2": 2.81, "asymmetry": 0.09, "isotope": "2H", "quadrupole_coupling_size_MHz": 0.194, "highest_NQR_line_MHz": 0.15}, "H16": {"Vzz_1e21_V_per_m2": 2.71, "asymmetry": 0.07, "isotope": "2H", "quadrupole_coupling_size_MHz": 0.187, "highest_NQR_line_MHz": 0.144}, "H17": {"Vzz_1e21_V_per_m2": 2.59, "asymmetry": 0.07, "isotope": "2H", "quadrupole_coupling_size_MHz": 0.179, "highest_NQR_line_MHz": 0.137}, "H18": {"Vzz_1e21_V_per_m2": 2.88, "asymmetry": 0.06, "isotope": "2H", "quadrupole_coupling_size_MHz": 0.199, "highest_NQR_line_MHz": 0.152}, "O1": {"Vzz_1e21_V_per_m2": 12.0, "asymmetry": 0.22, "isotope": "17O", "quadrupole_coupling_size_MHz": 7.43, "highest_NQR_line_MHz": 2.21}, "O2": {"Vzz_1e21_V_per_m2": -19.0, "asymmetry": 0.88, "isotope": "17O", "quadrupole_coupling_size_MHz": 11.8, "highest_NQR_line_MHz": 3.17}, "O3": {"Vzz_1e21_V_per_m2": 12.0, "asymmetry": 0.05, "isotope": "17O", "quadrupole_coupling_size_MHz": 7.46, "highest_NQR_line_MHz": 2.24}, "O4": {"Vzz_1e21_V_per_m2": 12.1, "asymmetry": 0.18, "isotope": "17O", "quadrupole_coupling_size_MHz": 7.51, "highest_NQR_line_MHz": 2.24}, "N": {"Vzz_1e21_V_per_m2": 1.84, "asymmetry": 0.1, "Vzz_axis": "towards a neighbouring C", "isotope": "14N", "quadrupole_coupling_size_MHz": 0.908, "highest_NQR_line_MHz": 0.703}, "S": {"Vzz_1e21_V_per_m2": -1.25, "asymmetry": 0.24, "isotope": "33S", "quadrupole_coupling_size_MHz": 2.1, "highest_NQR_line_MHz": 1.06}}}, "ground_state": {"method": "r²SCAN+rVV10", "program": "dft", "energy_above_hull_meV_per_atom": 142, "magnetic_order": "none"}, "notes_on_the_results": {"notes": ["By Löwdin's projections, N's p orbital along the axis of Vzz holds 1.28 electrons, and the two across it 1.41 each on average. These counts move charge from anions to cations, so they compare only between sites with like neighbours, and to about 0.03 electron. In our tests an imbalance of under 0.2 electron followed the gradient poorly.", "Where the asymmetry is near 1, Vzz's sign and axis say little.", "The remaining notes are on the crystal's structure and ground state.", "Its volume ends 9% smaller and its cell's c ends 6% shorter than in the measured structure from which it began. The calculation leaves out thermal and zero-point expansion."]}, "run_times": {"this_property": ["r²SCAN+rVV10 single point with electric field gradients (70 atoms, 80 k-points): 28 s on 16 vCPUs (AMD EPYC).", "r²SCAN+rVV10 single point (70 atoms, 80 k-points): 40 s on 16 vCPUs (AMD EPYC).", "Together these used 18 vCPU-minutes."]}}